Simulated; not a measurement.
{"formula": "Tl2CeP2S7", "space_group": "P2_1/c", "property": "relaxed structure and ground state", "method": {"name": "r²SCAN+D3", "program": "dft", "in_general": "The crystal is relaxed with density functional theory in a plane-wave PAW code, using r²SCAN+D3, with spin. That is r²SCAN, a meta-GGA functional, with the D3(BJ) correction for dispersion forces. DFT starts from a learned potential's guess (PET-MAD or PET-OMat) where that lies near the starting structure, and from the starting structure too where the guess goes far. A few collinear magnetic orders are tried wherever a moment survives, and the relaxation keeps the starting symmetry unless such an order lowers it. All this is at 0 K, for perfectly ordered crystals, without zero-point energy, spin–orbit coupling or a Hubbard U. D3 adds an attraction between pairs of atoms, whose strength goes by their elements and their numbers of neighbours. It is used with Becke–Johnson damping and without its three-body term. D4 has one, but its pair terms differ too, since they depend on charges and have other fitted numbers. In the binding between layers, chains or molecules, that difference outweighed the triples in about half of 38 crystals that we compared. For some elements the pairs' strength can change abruptly with the number of neighbours, which put steps of up to 75 meV per atom in the energies of their measured crystals as we scaled the cells. Such steps turned up with Cr, Mn, Fe, Co, Ni, Ge, Mo, Tc, Ru, Pd, In, Sn, W, Re, Tl and Pb, though seldom with some of them.", "caveats": ["Spin–orbit coupling, which is left out, may narrow or close this gap. In our tests on 202 insulators with thallium, pooled over methods from PBE and r²SCAN to hybrids and G₀W₀, it took 0.15 eV off the gap in the median, and up to 1.0."]}, "notes": ["r²SCAN leaves the 4f electron of trivalent Ce at the Fermi level, which can make an insulator a metal. A partly filled 4f shell has several states in r²SCAN, and a calculation can end in one that is up to 0.1 eV per atom above the lowest.", "The dispersion term of r²SCAN+D3 can change abruptly with an atom's number of neighbours. As we scaled measured crystals' cells, this put steps of up to 6 meV per atom in the energies of some with Tl. We didn't check this crystal or its elements' references for such a step. One could make its cell and energy wrong."], "caution": "Some of these results are doubtful; see the notes after them.", "values": {"volume_Å3_per_atom": 25.34, "density_g_per_cm3": 4.56, "formation_energy_eV_per_atom": -0.912, "band_gap_eV": 0.94, "least_direct_gap_eV": 0.94, "magnetic_order": "ferromagnetic", "net_spin_moment_μB_per_formula_unit": 1.0, "largest_atomic_spin_moment_μB": 0.99}, "structure": {"cell": {"a": 9.304, "b": 6.726, "c": 20.468, "beta": 108.26}, "sites": [["Tl", "4e", 0.1783, 0.0129, 0.3137], ["Tl", "4e", 0.2452, 0.5145, 0.4893], ["Ce", "4e", 0.3378, 0.0271, 0.6513], ["P", "4e", 0.0319, 0.0074, 0.4526], ["P", "4e", 0.4332, 0.5128, 0.3343], ["S", "4e", 0.0527, 0.2438, 0.6007], ["S", "4e", 0.0759, 0.7476, 0.0998], ["S", "4e", 0.2211, -0.0005, 0.7664], ["S", "4e", 0.2584, 0.0223, 0.487], ["S", "4e", 0.4121, 0.0594, 0.2175], ["S", "4e", 0.4516, 0.7462, 0.3997], ["S", "4e", 0.4779, 0.2369, 0.8935]], "relaxed_in": "r²SCAN+D3", "starting_structure": "a measured one from the Crystallography Open Database", "before_relaxation": {"space_group": "P2_1/c", "cell": {"a": 9.27, "b": 6.675, "c": 20.486, "beta": 108.41}, "sites": [["Tl", "4e", 0.1752, 0.008, 0.313], ["Tl", "4e", 0.2458, 0.5123, 0.4899], ["Ce", "4e", 0.3383, 0.0226, 0.6518], ["P", "4e", 0.0329, 0.0063, 0.4533], ["P", "4e", 0.4324, 0.5118, 0.3349], ["S", "4e", 0.0519, 0.2447, 0.6005], ["S", "4e", 0.0733, 0.7485, 0.0998], ["S", "4e", 0.2194, 0.0004, 0.7659], ["S", "4e", 0.2609, 0.0204, 0.4885], ["S", "4e", 0.4106, 0.0529, 0.2159], ["S", "4e", 0.4497, 0.7477, 0.3991], ["S", "4e", 0.4736, 0.238, 0.8943]]}}, "measured": ["Measured at 175 K: a = 9.270 Å, b = 6.675 Å, c = 20.486 Å and β = 108.41° (McGuire et al., Chemistry of Materials, 2005; COD 4000520). The relaxed volume is 1.1% larger. In the measured cell, the relaxed fractional coordinates put every atom within 0.06 Å of its measured place."], "notes_on_the_results": {"notes": ["Relaxed Tl₂CeP₂S₇: space group P2_1/c, 48 atoms in the primitive cell, 25.34 Å³ per atom, 4.56 g/cm³", "Neighbours: Tl1 has 9 S at 3.16 to 3.72 Å [2 more S at 4.46 to 4.54 Å]. Tl2 has 10 S at 3.24 to 3.78 Å [2 more S at 4.46 to 4.50 Å]. Ce has 8 S at 2.89 to 3.21 Å. P1 has 3 S (1 at 2.00, 1 at 2.02 and 1 at 2.03 Å) and 1 P at 2.20 Å. P2 has 4 S (1 at 2.03, 2 at 2.04 and 1 at 2.06 Å). S1, S2, S3, S4 and S6 have 1 P at 2.00 to 2.04 Å, 1 Ce at 2.89 to 3.21 Å and 3 Tl at 3.16 to 3.78 Å. S5 has 1 P at 2.06 Å, 2 Ce at 3.01 and 3.08 Å and 1 Tl at 3.38 Å. S7 has 1 P at 2.04 Å, 1 Ce at 2.93 Å and 3 Tl (1 at 3.23, 1 at 3.28 and 1 at 3.75 Å). The shortest Ce–P distance is 3.44 Å and Tl–P 3.52 Å.", "Formation energy: −0.912 eV per atom, from hcp Tl (space group P6_3/mmc), fcc Ce (space group Fm-3m), black P (space group Cmce; measured enthalpies usually start from red P or else from white P, which lies higher) and orthorhombic S₈ (space group Fddd).", "D3's coefficients for Tl aren't steady in this crystal. As its lengths go from 85% to 102%, their change moves D3's energy by 11.7 meV per atom, by the program s-dftd3. In our tests of HSE06+D3, crystals in which it moved by over 8 meV per atom typically came out 2% larger in volume than in r²SCAN+rVV10, and others 3% smaller. So this cell and its energy may be false.", "Magnetism: undecided, since the lowest states are too close to rank with confidence. One has opposed spins and no net moment, and the results here are for another, which is ferromagnetic, with a net moment of 1.00 μB per formula unit (μ₀M = 0.038 T). The moments within atomic spheres, whose radii are about 0.4 of each atom's shortest bond and so grow with it, are Ce 0.99 μB.", "This is the lowest state found from 15 collinear starts. On the structure relaxed from parallel spins, rougher runs with fewer k-points give the states these energies in meV per Ce, by the share of Ce–Ce pairs that are opposed: half at 5.39 Å, none at 7.32 Å and all at 7.70 Å, −0.5; all at 5.39 Å, none at 7.32 Å and none at 7.70 Å, −0.4; none at 5.39 Å, all at 7.32 Å and all at 7.70 Å, −0.4; half at 5.39 Å, all at 7.32 Å and all at 7.70 Å, −0.3; parallel, 0. The differences below zero are too small for those runs to tell, and weren't followed up. The gap depends on the order: in r²SCAN+D3 and on the same k-points, the other state, with opposed spins and no net moment, has a gap that is 0.05 eV wider. The list leaves out further states, from −0.2 up.", "Band gap (r²SCAN+D3): 0.94 eV, direct, at the zone-boundary point k = (0.5, 0, 0). Both edges belong to the majority spin. Spin–orbit coupling, which is left out, may narrow or close this gap. In our tests on 202 insulators with thallium, pooled over methods from PBE and r²SCAN to hybrids and G₀W₀, it took 0.15 eV off the gap in the median, and up to 1.0. Here k is in the reciprocal axes of the conventional cell."], "on_the_method": {"caveats": ["D3's coefficients for Tl aren't steady in this crystal. As its lengths go from 85% to 102%, their change moves D3's energy by 11.7 meV per atom, by the program s-dftd3. In our tests of HSE06+D3, crystals in which it moved by over 8 meV per atom typically came out 2% larger in volume than in r²SCAN+rVV10, and others 3% smaller. So this cell and its energy may be false.", "D3's coefficients change steeply with this crystal's size, which may have given it a false cell, energy, modulus or magnetic order."]}}, "run_times": {"this_calculation": ["The learned potential PET-MAD, first guess at the structure, which DFT may not use (48 atoms): 18 s on 4 vCPUs (AMD EPYC).", "r²SCAN+D3 single point, 18 runs: from 61 s (48 atoms, 12 k-points, light settings) to 12 min (96 atoms, 8 k-points, spin-polarised, light settings) on 16 vCPUs, summing to 1.7 h.", "r²SCAN+D3 single point (48 atoms, 48 k-points, spin-polarised): 15 min on 32 vCPUs (AMD EPYC).", "r²SCAN+D3 relaxation, with its SCF unconverged, 4 runs (48 atoms, spin-polarised): from 6.0 min (18 k-points) to 25 min (36 k-points) on 16 vCPUs (AMD EPYC), summing to 48 min.", "r²SCAN+D3 relaxation, 4 runs (48 atoms, spin-polarised): from 32 min (36 k-points, 2 steps) to 72 min (18 k-points, 16 steps) on 32 vCPUs, summing to 3.2 h.", "r²SCAN+D3 single point, with its SCF unconverged (48 atoms, 48 k-points, spin-polarised): 21 min on 16 vCPUs (Intel Xeon).", "r²SCAN+D3 single point with band energies, with its SCF unconverged, 2 runs (48 atoms, 36 k-points, spin-polarised): 6.5 min (bands at 6 k-points) and 7.0 min (bands at 56 k-points) on 16 vCPUs (AMD EPYC).", "r²SCAN+D3 single point with band energies, 2 runs (48 atoms, 36 k-points, spin-polarised): 23 min (bands at 6 k-points) and 24 min (bands at 56 k-points) on 32 vCPUs (Intel Xeon).", "s-dftd3, D3 dispersion energies at several volumes (48 atoms): 1 s on 4 vCPUs (AMD EPYC).", "Together these used 185 vCPU-hours."]}}